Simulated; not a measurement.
{"formula": "Co2As", "space_group": "Fm-3m", "property": "Bader charges", "method": {"name": "r²SCAN, with Bader's analysis of the density", "program": "our DFT code", "known_error": "In our tests on over 100 crystals, our DFT code's and VASP's mean charges of an element differed by 0.01 e in the median, and by about 0.3 e at most, in perchlorates, where our DFT code's match a calculation with all the electrons."}, "notes": ["A Bader charge is not an oxidation state: in a salt it's usually smaller, and in an alloy it also counts how the atoms share the space.", "Our own script averages the atoms' charges, and gives any maximum of the density on a bond between two like atoms of a non-metal or metalloid to those atoms.", "Electrons between the atoms, as in an electride, count as an atom's unless the density has a maximum there.", "The remaining notes are on the crystal's structure and ground state.", "r²SCAN puts the magnetic metals Cr, Fe and Co too low in energy beside many of their compounds, so one that has been made can seem unstable, most of all where that element is among its competing phases."], "caution": "The crystal's structure or ground state is in some doubt; see the notes after the results.", "values": {"mean_charges_e": {"Co": 0.15, "As": -0.29}, "mean_basin_volumes_Å3": {"Co": 11.6, "As": 14.7}}, "structure": {"cell": {"a": 5.328}, "sites": [["Co", "8c", 0.25, 0.25, 0.25], ["As", "4a", 0, 0, 0]], "relaxed_in": "r²SCAN", "starting_structure": "a calculated one from the Alexandria database"}, "ground_state": {"method": "r²SCAN", "program": "our DFT code", "energy_above_hull_meV_per_atom": 156, "magnetic_order": "none"}, "notes_on_the_results": {"notes": ["The remaining notes are on the crystal's structure and ground state.", "Another structure of this formula, one built by analogy with a form of Co₂P, in space group Pnma, lies 28 meV per atom below the crystal.", "Another structure of this formula, a measured one (COD 1008517) in space group P-62m, lies 23 meV per atom below the crystal."]}, "run_times": {"this_property": ["Our DFT code, r²SCAN single point with Bader charges (3 atoms, 18×18×18 k-mesh): 6 s on 4 vCPUs (AMD EPYC)."]}}